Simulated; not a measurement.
{"formula": "CsRb2IrF6", "space_group": "Pmmn", "property": "relaxed structure and formation energy", "method": {"name": "r²SCAN", "program": "our DFT code", "known_error": "On oxides and halides in our tests, it missed measured formation enthalpies by 0.07 eV per atom and volumes by 1% on average. Its competing phases and elements may have used any of our builds. Put on one zero, their energies agreed within 0.13 meV per atom in nine of ten, but about one magnetic run in fifty ended in another state."}, "notes": ["A learned potential took the relaxation's first steps, and DFT finished it. No distortion of lower symmetry was looked for, except any that an order of spins or orbitals brings, so the crystal may be unstable against one.", "The values with spin–orbit coupling rest on a further run, with no atom moved. All the others leave it out. In our tests on six compounds, our DFT code and VASP differed by 0.01 eV per atom on average in the coupling's effect on the formation energy.", "The hull is built from a list of measured and predicted phases of these elements, in the same method. Most of those were relaxed by a learned potential and then loosely by DFT, which in a few left the potential's cell as it was.", "In our tests the cohesive energies of 22 transition metals missed by 0.4 eV per atom on average, and a compound carries its elements' errors in proportion.", "A label such as F1 counts that element's sites, in the structure's order.", "The formation energy is relative to bcc Cs, bcc Rb, fcc Ir and F₂ molecules.", "In our tests on compounds of Rh, Ir, Pd, Pt or Au with oxygen or a halogen, the gap in r²SCAN was typically 30 to 50% narrower than HSE06's, which may itself be too wide.", "With spin–orbit coupling a gap in r²SCAN is usually too narrow, so it needn't be nearer the real one than the gap without."], "structure": {"origin_choice": 2, "cell": {"a": 6.028, "b": 9.223, "c": 7.759}, "sites": [["Cs", "2a", 0.25, 0.25, 0.1657], ["Rb", "4e", 0.25, 0.0394, 0.6652], ["Ir", "2b", 0.25, 0.75, 0.3251], ["F", "4e", 0.25, 0.5312, 0.3223], ["F", "4f", 0.5129, 0.25, 0.8574], ["F", "4f", 0.519, 0.25, 0.485]], "relaxed_in": "r²SCAN", "before_relaxation": {"source": "a calculated one from the Alexandria database", "space_group": "Pmmn", "origin_choice": 2, "cell": {"a": 6.182, "b": 9.414, "c": 7.736}, "sites": [["Cs", "2a", 0.25, 0.25, 0.1701], ["Rb", "4e", 0.25, 0.04, 0.6683], ["Ir", "2b", 0.25, 0.75, 0.3199], ["F", "4e", 0.25, 0.5327, 0.3183], ["F", "4f", 0.5142, 0.25, 0.8641], ["F", "4f", 0.5206, 0.25, 0.4885]]}}, "values": {"formation_energy_eV_per_atom": -2.482, "energy_above_hull_meV_per_atom": 34, "cohesive_energy_eV_per_atom": 3.94, "band_gap_eV": 2.95, "gap_is_direct": false, "least_direct_gap_eV": 2.98, "density_g_per_cm3": 4.7, "volume_Å3_per_atom": 21.57, "magnetic_order": "none", "formation_energy_with_spin_orbit_eV_per_atom": -2.493, "band_gap_with_spin_orbit_eV": 2.54, "least_direct_gap_with_spin_orbit_eV": 2.56, "dimensions_of_bonding": 3, "is_polar": false, "nearest_neighbours_Å": {"Ir–F": 2.01, "Rb–F": 2.74, "Cs–F": 2.86}, "neighbours": {"Cs": "6 F (2 at 2.86, 2 at 2.87 and 2 at 2.96 Å)", "Rb": "9 F at 2.74 to 3.23 Å", "Ir": "6 F (2 at 2.01, 2 at 2.02 and 2 at 2.03 Å) [IrF₆ octahedron]", "F1": "1 Ir at 2.02 Å, 3 Rb (1 at 2.74 and 2 at 3.02 Å) and 1 Cs at 2.86 Å", "F2": "1 Ir at 2.01 Å, 1 Cs at 2.87 Å and 2 Rb at 2.92 Å", "F3": "1 Ir at 2.03 Å, 4 Rb (2 at 2.89 and 2 at 3.23 Å) and 1 Cs at 2.96 Å"}, "shortest_distances_of_other_pairs_Å": {"Rb–Ir": 3.59, "Rb–Rb": 3.88}, "lowest_mixture_of_other_formulas": [{"formula": "Cs2RbIrF6", "space_group": "Fm-3m", "share_of_atoms": 0.5, "formation_energy_eV_per_atom": -2.527, "structure_is_from": "the Materials Project"}, {"formula": "Rb2IrF6", "space_group": "P-3m1", "share_of_atoms": 0.338, "formation_energy_eV_per_atom": -2.434, "structure_is_from": "the Materials Project"}, {"formula": "RbF", "space_group": "Fm-3m", "share_of_atoms": 0.15, "formation_energy_eV_per_atom": -2.87, "structure_is_from": "the Materials Project"}, {"formula": "Ir", "share_of_atoms": 0.013}], "energy_above_that_mixture_meV_per_atom": 34}, "notes_on_the_results": {"notes": ["Another structure of this formula, one from the Materials Project in space group Fm-3m, lies 53 meV per atom above the crystal.", "No moments survive from a start with parallel spins.", "The band gap is indirect, from the zone-boundary point k = (0.5, 0.5, 0) to Γ. The least direct gap lies at Γ. Here k is in the reciprocal axes of the conventional cell."]}, "run_times": {"relaxation_and_ground_state": ["The learned potential PET-MAD, first guess at the structure, which DFT may not use (20 atoms): 16 s on 4 vCPUs (Intel Xeon).", "Our DFT code, r²SCAN single point, 3 runs (20 atoms): from 14 s (16 k-points) to 31 s (90 k-points) on 4 vCPUs (Intel Xeon), summing to 76 s.", "Our DFT code, r²SCAN relaxation (20 atoms, 24 k-points, 5 steps): 11 s on 16 vCPUs (Intel Xeon).", "Our DFT code, r²SCAN single point with band energies (20 atoms, 24 k-points, bands at 58 k-points): 15 s on 16 vCPUs (Intel Xeon).", "Our DFT code, r²SCAN single point with band energies (20 atoms, 24 k-points, bands at 15 k-points): 38 s on 4 vCPUs (Intel Xeon).", "Our DFT code, r²SCAN+SOC single point with band energies, 2 runs (20 atoms, 16 k-points): 17 s (with a search for the band edges over many further k-points) and 33 s (bands at 13 k-points) on 16 vCPUs.", "Together these used 29 vCPU-minutes."]}}